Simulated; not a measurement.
{"formula": "HfZr3S8", "space_group": "R-3m", "property": "refractive index and optical absorption", "method": {"name": "r²SCAN+rVV10 by independent particles, moved to HSE06's gap, without excitons, local fields, phonons or spin–orbit coupling", "program": "dft", "known_error": "In our tests on 54 crystals with direct gaps over 1.2 eV, it missed the refractive index measured below the gap by 3% on average, while Abbe numbers were about a quarter too high, and absorption near the edge was often only half the measured."}, "notes": ["Local fields would lower the index and the absorption most for light polarised perpendicular to its layers. In our tests on four layered semiconductors, that index less the one within the layers was 0.2 to 0.6 too high, so a large birefringence may be half the real one, and a small one many times too small or of the wrong sign.", "The onsets share the error of HSE06's gap. In our tests on 150 semiconductors to which it gave 1 to 4 eV, HSE06 missed the measured gap by 0.3 eV on average, and was up to about 1 eV too narrow in ionic ones.", "The remaining notes are on the crystal's structure and ground state.", "The gap in r²SCAN+rVV10 is typically 20 to 30% too narrow, by our tests."], "caution": "Some of these results are doubtful; see the notes after them.", "values": {"refractive_index_at_long_wavelengths": 2.8, "electronic_permittivity": 7.83, "refractive_index_at_589_nm": 3.24, "refractive_index_at_589_nm_by_polarisation": {"across c": 3.44, "along c": 2.8}, "birefringence_at_long_wavelengths": 0.422, "birefringence_at_589_nm": 0.644, "abbe_number": null, "onset_of_direct_absorption_at_1_per_μm_eV": 2.52, "onset_above_band_gap_eV": 0.91, "onset_of_direct_absorption_at_10_per_μm_eV": 2.66, "direct_absorption_at_589_nm_per_μm": 0.22, "efficiency_of_an_ideal_solar_cell_0.5_μm_thick_by_direct_absorption_percent": 10.8}, "structure": {"cell": {"a": 7.334, "c": 18.008}, "sites": [["Hf", "3a", 0, 0, 0], ["Zr", "9e", 0.5, 0, 0], ["S", "6c", 0, 0, 0.2533], ["S", "18h", 0.1653, 0.8347, 0.0798]], "relaxed_in": "r²SCAN+rVV10", "starting_structure": "a calculated one from the Alexandria database"}, "ground_state": {"method": "r²SCAN+rVV10", "program": "dft", "energy_above_hull_meV_per_atom": 8, "magnetic_order": "none"}, "notes_on_the_results": {"notes": ["Every transition is moved up by 0.50 eV, which makes the least direct gap 1.66 eV, as in HSE06. The band gap in HSE06 is 1.61 eV, and without phonons nothing is absorbed between the two.", "The transition across r²SCAN+rVV10's least direct gap, at Γ, is forbidden or nearly so: its Kane energy 2|p|²/m is under 0.01 eV. The first transition at that point whose mean Kane energy is 1 eV or more lies 0.88 eV higher.", "Direct absorption that is under 1 per μm, but can still matter in a thick piece, begins at the least direct gap of 1.66 eV.", "Some polarisation reaches 1 per μm at 2.50 eV, and at 2.60 eV all of them do, a spread of 0.10 eV. By axis, it is first reached at 2.50 eV across c and 2.60 eV along c.", "Up to 9 eV, the mean ε₂, smoothed, has peaks of 16 at 3.3 eV and 9.5 at 6.4 eV.", "Light of 589 nm lies above the direct gap, so the index there is the real part of a complex one, which we haven't tested and which can change fast with the wavelength. The mean index rises by 0.7862 from 656 to 486 nm, for an Abbe number of 2.9, which doesn't count, since the crystal absorbs at or near those wavelengths.", "Sunlight (AM1.5G) offers 25.2 mA/cm² above the band gap of 1.61 eV, of which a film 500 nm thick on a mirror, with no reflection at its front, absorbs 9.1 by direct transitions. With only the radiative loss of a perfect absorber with that gap, a film's efficiency would be 10.8%.", "The remaining notes are on the crystal's structure and ground state.", "The crystal's relaxation began in space group C2/m with 12 atoms in the primitive cell, and ended within 0.03 Å of the higher symmetry of space group R-3m."]}, "run_times": {"this_property": ["HSE06 single point with band energies (12 atoms, 60 k-points, bands at 5 k-points): 44 s on 16 vCPUs (AMD EPYC).", "r²SCAN+rVV10 single point with independent-particle optics, 2 runs (12 atoms, 4×4×4 k-mesh): 33 s (1 k-point for the optics, 38 empty bands) and 8.9 min (73 empty bands) on 4 vCPUs (AMD EPYC).", "Together these used 49 vCPU-minutes."]}}